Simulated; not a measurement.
{"formula": "ZnInF3", "space_group": "Cmcm", "property": "band gap", "method": {"name": "HSE06, without phonons or spin–orbit coupling, but for the values that name the coupling", "program": "dft", "known_error": "In our tests on 31 oxides and halides of Zn, Cd, Ga, In, Ge, Sn or Sb, HSE06's gap was nearly always narrower than the measured one, by 0.55 eV on average."}, "notes": ["HSE06's band edges were sought on its k-mesh, at points where the ground state's bands lie at or near their edges, and where its own levels pointed to a narrower gap. So a place that symmetry doesn't fix is usually taken from those bands, and is only rough.", "Coordinates of k are in the reciprocal axes of the conventional cell."], "values": {"band_gap_eV": 0.61, "gap_type": "direct", "valence_top_at": "near k = (0.5, 0.52, 0.38)", "conduction_bottom_at": "near k = (0.5, 0.52, 0.38)", "least_direct_gap_eV": 0.61, "band_gap_with_spin_orbit_eV": 0.58}, "structure": {"cell": {"a": 3.033, "b": 12.036, "c": 7.933}, "sites": [["Zn", "4a", 0, 0, 0], ["In", "4c", 0, 0.2834, 0.25], ["F", "4c", 0, 0.9673, 0.25], ["F", "8f", 0, 0.3876, 0.514]], "relaxed_in": "r²SCAN+rVV10", "starting_structure": "a calculated one from the Alexandria database"}, "ground_state": {"method": "r²SCAN+rVV10", "program": "dft", "energy_above_hull_meV_per_atom": 62, "band_gap_eV": 0.43, "magnetic_order": "none"}, "notes_on_the_results": {"notes": ["The gap with spin–orbit coupling is HSE06's, less the 0.03 eV that the coupling takes from the gap in r²SCAN on this structure."]}, "run_times": {"this_property": ["HSE06 single point with band energies (10 atoms, 108 k-points, bands at 5 k-points): 30 s on 16 vCPUs (AMD EPYC).", "r²SCAN single point, 2 runs (10 atoms): 8 s (81 k-points) and 12 s (270 k-points) on 4 vCPUs (AMD EPYC).", "r²SCAN single point with band energies (10 atoms, 160 k-points, bands at 182 k-points): 8 s on 16 vCPUs (AMD EPYC).", "r²SCAN single point with band energies, 5 runs (10 atoms, 160 k-points): from 8 s (bands at 19 k-points) to 13 s (bands at 30 k-points) on 4 vCPUs (AMD EPYC), summing to 54 s.", "r²SCAN+SOC single point with band energies (10 atoms, 120 k-points, with a search for the band edges over many further k-points): 17 s on 16 vCPUs (AMD EPYC).", "Together these used 20 vCPU-minutes.", "Of these, the runs added for a study of the band edges with spin–orbit coupling (methods run: r²SCAN, r²SCAN+SOC) used 12 vCPU-minutes.", "A calculation may also rest on runs that weren't added for it."]}}